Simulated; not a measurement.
{"formula": "Na2S", "space_group": "Fm-3m", "property": "the elastic constants, and the bulk, shear and Young's moduli", "method": {"name": "small strains, starting from the crystal as relaxed in PBE+D3", "program": "our DFT code", "run_in": "PBE+D3", "as_run": ["Our DFT code strained the relaxed crystal, in PBE+D3."], "in_general": "The cell is strained slightly along each independent direction, its atoms are relaxed, and the elastic constants are read from the stresses, in the ground state's own method and magnetic order. The moduli are Hill's means for a dense polycrystal at 0 K. They say how a perfect crystal gives at first, and nothing of when it yields or breaks. Our DFT code, VASP or ABINIT gives the forces and stresses, and our own scripts fit the constants to them. Outside our DFT code they also relax the atoms, and they correct VASP's stress for its cutoff."}, "notes": ["Our DFT code strained the relaxed crystal, in PBE+D3."], "values": {"bulk_modulus_in_GPa": 32, "shear_modulus_in_GPa": 19, "Young's_modulus_in_GPa": 48}, "structure": {"cell": {"a": 6.44}, "sites": [["Na", "8c", 0.25, 0.25, 0.25], ["S", "4a", 0, 0, 0]], "relaxed_in": "PBE+D3", "starting_structure": "a measured one from the Crystallography Open Database"}, "notes_on_the_results": {"notes": ["Elastic constants in GPa (atoms relaxed under strains of about 1%): C₁₁ = 57.6, C₁₂ = 19.1, C₄₄ = 19.1.", "A polycrystal, by Hill's mean: bulk modulus 31.9 GPa, shear modulus 19.1 GPa, Young's modulus 47.9 GPa, Poisson's ratio 0.25."]}, "run_times": {"this_calculation": ["Our DFT code, PBE+D3 relaxation in a fixed cell for the elastic constants, 2 runs (3 atoms, 7×7×7 k-mesh): 4 s (2 steps) and 5 s (3 steps) on 4 vCPUs (Intel Xeon)."]}}